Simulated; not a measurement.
{"step": "Co(acac)2* + H* → Co(acac)* + Hacac*", "covered_by": "H*, 12 in the cell, or 8.1 a nm²", "abbreviations": {"Hacac": "acetylacetone (enol), C5H8O2", "acac": "acetylacetonate, C5H7O2"}, "face": "CoSi₂(111)", "about": "Part of a network of reactions for the thermal atomic layer deposition of CoSi2 on itself. The slab was cut from the crystal at rev-vdW-DF2's lattice (a = 5.349 Å), and is 10.7 Å thick, with its lowest 50% of atoms held and Si outermost. In rev-vdW-DF2 it had the lowest surface energy of 18 endings of 9 low-index faces that aren't polar, each in its smallest cell, at chemical potentials midway between those of the film's equilibria with its two neighbouring solids. In rev-vdW-DF2's tests of this slab with Cl, CO and an adatom, a finer k-mesh than the energies' moved an energy of adsorption by up to 0.02 eV (1.6%), a wider cell (where the site was the same) by 0.01 eV (1.2%), and more held layers by 0.09 eV (7.5%), where the percentages are of those energies' mean size.", "method": "Plane-wave PAW DFT in our DFT code. rev-vdW-DF2 made the structures and vibrations, from starts that learned potentials proposed, and r²SCAN+rVV10, optB88-vdW and RPBE are single points on those structures. optB88-vdW is close kin to rev-vdW-DF2, so their agreement shows little. RPBE has no dispersion, so it binds large fragments too weakly, to the slab and to each other. A star marks what is adsorbed. Energies are electronic, with no zero-point energy unless they say so. PET-MAD ran with D3 dispersion. The slab is Co48Si96, with its lowest 72 atoms held, in a cell of 1.49 nm² by 30 Å, with a dipole correction. Its k-mesh is 2×2 shifted for structures and 3×3 shifted for energies, which are extrapolated from a Gaussian smearing of 0.2 eV. Each energy had a search for lower electronic states. rev-vdW-DF2's also tested for a magnet, and the other methods have spin only where it found one. In a bond or a structure the slab's atoms are marked (s) and the layer's (l), and z is from the slab's highest atom under the layer alone. Atoms count as bonded within 1.22 times the sum of their covalent radii plus 0.1 Å, and hollows of different stacking aren't told apart. Wavenumbers are with the slab held still, so by the reduced mass the stretch of a bond to one of its atoms is too low, by up to about half where that atom is much the lighter. The layer is held still too, so the stretch of a heavy atom's bond to one of its light atoms can be several times too low. The layer's copies are spectators, and whatever the equation names is added to them. Every structure has that same count, which stay whole on the slab but are arranged anew, and its energy is taken against the layer alone, as its own search arranged it, which needn't be the lowest way. What is added can squeeze the spectators into the rest of a small cell, which can cost more than on a wide face at this coverage. Only a metal atom that is added, bare or in a complex, may bond to spectators, and not if one of its ligands is their like. Any other bond to one counts as another species, and so as another step. Whether such a layer would form, or last at a process's temperature, isn't tested here. Each reactant and product is at its lowest found, in a cell of its own with the whole layer. But Co(acac)2* was sought by landing the free molecule, so a lower form may lie behind a barrier. A path may pass through such a form, and the values still count from the given one.", "the_layer_alone_in_rev-vdW-DF2": {"copies_by_their_bonds": {"H to 1 Co and 1 Si": 12}}, "search": "The learned potential PET-MAD began 64 scans, tried tops in 32 further arrangements of the spectators, and refined the lowest. DFT tried 1 of its lowest paths, and a lower one may exist. Moves between sites, of the spectators too, are taken to be faster than the step.", "known_errors": ["Against 15 barriers of small molecules on Ru, Rh, Ir and NiAl, derived from measurements (three are those of functionals that match molecular beams, one of them RPBE), the mean absolute error was 0.41 eV (46% of the mean size) in rev-vdW-DF2, 0.50 (55%) in r²SCAN+rVV10, 0.35 (39%) in optB88-vdW and 0.16 (18%) in RPBE. On average rev-vdW-DF2 put the 7 from the gas 0.56 eV (77%) too low, the 5 splittings on the surface 0.29 eV (31%) too low and the 3 recombinations 0.28 eV (22%) too high. In rev-vdW-DF2, 29 differences between them of over 0.2 eV (0.87 on average) were 58% off, and 86% had the right sign. So rev-vdW-DF2 missed our pass mark (0.2 eV and 25%, with differences under 50% off and 85% right in sign). RPBE met it. Trends between faces are barely tested. No measured case had a halogen, a precursor or a large ligand, or was on Mo or a silicide.", "In all 26 whole reactions that were checked against tabulated enthalpies (of metal halides, carbonyls and RuO₄), all four methods put the way from the gaseous precursor to the film too far uphill, by a mean 1.6 to 1.9 eV a molecule (47% to 57% of the mean size). Their spread doesn't show this error, and how it's shared among the steps is unknown.", "That check is of clean faces. Among spectators only two values were checked, water's binding among O on Ru and CO's barrier to burning among O on Rh (with 0.44 of a layer, against the measured 0.5), and the mean absolute error was 0.18 eV (20% of the mean size) in rev-vdW-DF2, 0.33 (37%) in r²SCAN+rVV10, 0.18 (21%) in optB88-vdW and 0.27 (30%) in RPBE. These are too few for a pass.", "A lower arrangement may exist. A fragment that is no step's reactant has seldom had such a start.", "Of 161 random states and tops on covered faces, a search twice as long from another seed found one lower by over 0.1 eV for 29 (18%), by 1.12 eV at most, and only a higher one for 25. It found one for 1 of the 2 that had none.", "In 14 random cases with no spin in the narrower cells, VASP's r²SCAN+rVV10 gave the saddles' heights over their two ends within 0.008 eV of this program's on average (1.0% of their mean size), and 0.04 eV at worst."], "outcome": "The top is a saddle that was converged on DFT's forces, with a negative curvature along its mode. DFT relaxations from its two sides gave the structures before and after it. Those could stop at 0.05 eV/Å, so either may be a shelf and no true minimum. It's the highest point of a path of several stages, not all of which DFT followed.", "top_above_the_reactants_eV": {"covered": {"r²SCAN+rVV10": 1.27, "optB88-vdW": 1.32, "RPBE": 1.01}}, "rates": {"about": "By transition-state theory, at kT/h over the highest in free energy of the top and the two sides, with no tunnelling, diffusion or count of equivalent paths. Where two fragments meet, a constant is per site, and is to be multiplied by both coverages. The adsorbate's atoms vibrate harmonically on a rigid slab, with imaginary modes and those under 50 cm⁻¹ raised to that, which understates the entropy of what is loosely bound. They leave out the layer's own vibrations and the entropy of its arrangements. The products apart have no energy here, so no rise to them is counted.", "°C": [200, 300, 400], "forward": {"rev-vdW-DF2_zero_point_change_to_the_top_eV": -0.07, "rev-vdW-DF2_prefactor_over_the_top_at_300_°C_per_s": "2.1e+14", "log10_rate_constant_per_s": {"rev-vdW-DF2": [2.2, 4.4, 6.0], "r²SCAN+rVV10": [1.5, 3.8, 5.4], "optB88-vdW": [0.9, 3.3, 5.0], "RPBE": [4.3, 6.1, 7.4], "range": [3.4, 2.8, 2.4], "range_without_RPBE": [1.3, 1.1, 1.0]}}}, "in_rev-vdW-DF2": {"apart": {"Co(acac)2*": "Co to 1 Co and 2 Si; C to 1 Co; O to 1 Si; C to 1 Si (×2)", "H*": "H to 1 Co and 1 Si"}, "along_the_path": {"before": {"eV_against_the_top_on_the_structures_mesh": -0.5, "parting_Co1–O7_Å": 1.98, "forming_O15–H30_Å": 2.28, "bonded": "Co to 1 Co and 1 Si; C to 1 Co and 1 Si; O to 1 Si; C to 1 Si; H to 1 Si"}, "top": {"eV_against_the_top_on_the_structures_mesh": 0.0, "parting_Co1–O7_Å": 1.99, "forming_O15–H30_Å": 1.28, "bonded": "Co to 1 Co and 1 Si; C to 1 Co and 1 Si; O to 1 Si; C to 1 Si"}, "after": {"eV_against_the_top_on_the_structures_mesh": -0.51, "parting_Co1–O7_Å": 2.96, "forming_O15–H30_Å": 1.02, "bonded": "Co to 1 Co and 2 Si; C to 1 Co; O to 1 Si; C to 1 Si"}}, "at_the_top": {"bonds_to_the_slab_Å": {"Co1–Si(s)": [2.34], "Co1–Co(s)": [2.56], "C6–Co(s)": [2.12], "C6–Si(s)": [2.4], "O7–Si(s)": [1.74], "C8–Si(s)": [2.05]}, "own_bonds_Å": {"C2–C6": 1.53, "Co1–O7": 1.99, "C6–O7": 1.49, "C6–C8": 1.52, "C8–C10": 1.43, "C10–C11": 1.5, "C10–O15": 1.28, "C16–C20": 1.5, "Co1–O21": 1.84, "C20–O21": 1.29, "C20–C22": 1.4, "C22–C24": 1.4, "C24–C25": 1.51, "Co1–O29": 1.91, "C24–O29": 1.28, "Co1–H30": 1.68}, "bader_charge_e": -1.28, "bader_charges_e": {"Co1": 0.67, "C2": 0.03, "C6": 0.21, "O7": -1.24, "C8": -0.44, "C10": 0.77, "C11": 0.01, "O15": -1.06, "C16": 0.02, "C20": 0.71, "O21": -1.08, "C22": -0.06, "C24": 0.75, "C25": 0.01, "O29": -1.1}, "work_function_eV": {"the_layer_alone": 4.3, "with_it": 3.84}, "wavenumbers_cm-1": "942i 45 61 65 71 80 81 90 99 111 114 144 148 161 171 189 198 223 238 256 266 293 300 324 339 363 414 448 450 490 504 527 562 612 624 635 684 689 714 774 841 896 917 927 931 943 994 995 1000 1003 1006 1009 1011 1033 1085 1131 1165 1201 1272 1337 1338 1343 1348 1379 1387 1407 1409 1417 1418 1423 1424 1429 1433 1501 1514 1520 2896 2929 2941 2942 2966 2985 2996 3002 3002 3009 3034 3045 3047 3093", "to_the_nearest_spectators_Å": ["H3–H(l) 2.37", "H28–H(l) 2.44", "O21–H(l) 2.46"], "structure_Å": "Co1 0.00 0.00 1.86; C2 2.75 3.11 2.51; H3 2.11 3.94 2.19; H4 3.79 3.46 2.58; H5 2.43 2.79 3.52; C6 2.64 1.92 1.56; O7 1.19 1.57 1.62; C8 3.63 0.84 1.97; H9 4.58 1.33 2.20; C10 3.46 -0.33 2.79; C11 4.69 -0.97 3.38; H12 4.48 -1.26 4.41; H13 5.57 -0.31 3.34; H14 4.91 -1.89 2.82; O15 2.38 -0.99 2.97; C16 -2.70 -2.64 3.58; H17 -3.79 -2.64 3.50; H18 -2.43 -2.82 4.63; H19 -2.28 -3.46 2.98; C20 -2.13 -1.32 3.13; O21 -1.01 -1.40 2.48; C22 -2.79 -0.13 3.43; H23 -3.76 -0.19 3.92; C24 -2.21 1.14 3.26; C25 -2.94 2.37 3.74; H26 -3.10 2.32 4.83; H27 -2.37 3.27 3.50; H28 -3.94 2.43 3.27; O29 -1.06 1.33 2.73; H30 1.46 -0.80 2.11; Co(s) -0.31 0.27 -0.67; Si(s) 0.84 -1.47 0.24; Co(s) 3.01 2.21 -0.51; Si(s) 0.81 2.11 0.02; Si(s) 4.08 0.25 0.06; H(l) 0.86 5.89 1.70; H(l) -5.79 2.10 1.72; H(l) 0.15 -2.92 0.94"}}, "notes": ["Some of the clean face's values are from a cell of another width.", "The clean face's top is no saddle."], "run_times": ["a search for a fragment's layers with the learned potential PET-MAD (179 atoms): 4,039 s on 16 vCPUs (Intel Xeon).", "anneals by molecular dynamics, and relaxations with a learned potential, and not DFT (156 atoms): 36 s on one shared H100.", "relaxations with a learned potential, and not DFT (156 atoms): 1 s on one shared H100.", "rev-vdW-DF2 relaxation of a slab in our DFT code, 4 runs (156 atoms): 91 to 229 s each on 16 vCPUs (AMD EPYC, Intel Xeon).", "rev-vdW-DF2 single point on a slab in our DFT code, with a search for lower electronic states, 3 runs (156 atoms): 85 to 749 s each on 16 vCPUs (AMD EPYC, Intel Xeon).", "a search for a fragment's poses with the learned potential PET-MAD (173 atoms): 4,195 s on 16 vCPUs (AMD EPYC).", "a search for a step's saddles with the learned potential PET-MAD, 2 runs (174 to 186 atoms): 10,763 to 13,109 s each on 16 vCPUs (AMD EPYC).", "a search for a fragment's poses among spectators with the learned potential PET-MAD (185 atoms): 2,854 s on 16 vCPUs (AMD EPYC).", "rev-vdW-DF2 search for a saddle and its ends in our DFT code, with the learned potential PET-MAD choosing the steps (186 atoms): 16,144 s on 16 vCPUs (Intel Xeon).", "r²SCAN+rVV10 single point on a slab in our DFT code, with a search for lower electronic states, 2 runs (156 to 186 atoms): 879 to 982 s each on 16 vCPUs (Intel Xeon).", "optB88-vdW single point on a slab in our DFT code, with a search for lower electronic states, 2 runs (156 to 186 atoms): 81 to 165 s each on 16 vCPUs (AMD EPYC, Intel Xeon).", "RPBE single point on a slab in our DFT code, with a search for lower electronic states, 2 runs (156 to 186 atoms): 118 to 173 s each on 16 vCPUs (Intel Xeon).", "a run of our DFT code that needed more memory (186 atoms): 1,577 s on 16 vCPUs (Intel Xeon).", "rev-vdW-DF2 single point on a slab in our DFT code, with a search for lower electronic states (186 atoms): 819 s on 32 vCPUs (Intel Xeon).", "rev-vdW-DF2 force constants of an adsorbate by finite differences in our DFT code, 5 runs (186 atoms): 856 to 3,116 s each on 16 vCPUs (AMD EPYC, Intel Xeon)."]}